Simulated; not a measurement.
{"capacitor": "A film of wurtzite Al₀.₈₆B₀.₁₄N (0001), 8 cation planes thick, at the polar bulk's lattice, between Ti-ended TiN(111) electrodes", "model": "It's a periodic stack at 0 K, which starts as one domain with abrupt, coherent interfaces, though the search may move their outermost anions. One slab of the electrode joins the film's top to the next image's bottom, which shorts the capacitor. The cell's area is 55.8 Å², each plane has 7 of the film's cations, and the electrodes are strained onto it. The alloy is one ordered arrangement, with the same composition in every layer, and its rarer cations in zigzag chains of neighbours across the film, so its gap can differ from a random alloy's. Unless a change is named, the film starts stoichiometric, in whole bilayers. Polarisation is counted from the flat, layered form's, so it points to the metal-polar face.", "method": "Plane-wave PAW DFT in VASP 6.6.1 at 520 eV, with 4 irreducible k-points, Gaussian smearing of 0.15 eV and no spin. For each face the learned potential PET-MAD proposed structures, from a basin-hopping search of the registry and the outermost atoms' places, at one orientation of the electrode. Where it found several low ones, they were ranked by three DFT steps each, in a film of 6 cation planes whose middle was held as in the bulk. The whole stack's atoms and its third cell vector were then relaxed in r²SCAN+rVV10, with PET-MAD proposing the steps. Every other method is a single point on that structure. A barrier is the distance from the Fermi level to the film's band edge, extrapolated to its outermost cations along the straight line of the electrostatic potential at its middle's atoms, whose slope is the field. In a polar (001) fluorite that line is fitted with a tail from each face, which falls to 31% a plane, so its field is the one that the middle would have without the faces' distortions. r²SCAN+rVV10's edges are those of a crystal that repeats the film's middle, on a Γ-centred mesh and without spin–orbit coupling. Each other method's edges are those, moved by its difference from r²SCAN+rVV10 in the bulk. r²SCAN+rVV10, PBEsol, LDA and RPBE, whose gaps are too small, are each self-consistent in the whole stack, as is TASK, whose gap is wider. The values with HSE06's edges keep r²SCAN+rVV10's potential and Fermi level in the stack. The polarisation is the Berry phase of the crystal that repeats the middle, and the displacement field adds the electrons' response to the film's field, by PBEsol's optical permittivity. A layer's offset is null where it lacks a fifth or more of the bulk's anions. A contact is a pair within 1.2 times the sum of its covalent radii, and isn't a bond where anions lie between two metals.", "known_errors": "These ideal interfaces miss our marks against measured ones, which are rough, oxidised and full of defects. Our 52 barriers with HSE06's edges are a mean of 0.6 eV (28%) off, counting three that we couldn't calculate as wholly wrong, and their changes between electrodes 0.47 eV (94%), with 71% of signs right. In GaN the Fermi level always came out too near the valence band, by up to 1.2 eV. In our own tests, HSE06 in the whole stack differed from its edges alone by a mean of 0.15 eV, and by up to 0.7 (25%). An electrode twice as thick moved two stacks' barriers by up to 0.07 eV (3%), and Quantum ESPRESSO matched VASP's PBEsol barriers to a mean of 0.01 eV (under 1%). The barriers' changes on switching also miss our mark. Eight are a mean of 0.7 eV (130%) from measured ones, which is worse than guessing no change. SrRuO₃'s screening length on BaTiO₃ is 2.1 and 3.4 times two measured ones. An electrode twice as thick moved two stacks' changes by 0.05 eV (14 and 10%). Faces of nearly the same energy can have very different barriers, and the search can miss a lower one. Between HfO₂, Hf₀.₅Zr₀.₅O₂ and ZrO₂ on one electrode, beyond the usual shift between those films, 30% of the barriers differed by over 0.25 eV (14% of their mean), and the worst by 2.5 eV, which can reverse the change on switching. So such a difference may come from the face that was found, and not from the film or electrode.", "numerical_checks": "The relaxation took 5 DFT points, and left a largest force of 0.016 eV/Å. A single point with spin kept some moments, but changed the energy by under 0.005 eV a cell, which is too little to tell whether the stack is magnetic. A finer k-mesh moves PBEsol's barriers by up to 0.007 eV (0.2% of its gap), and the voltage across the film from 0.402 to 0.399 V (by 1%).", "doubts": ["Some of these results are doubtful; see the notes after them."], "the_film's_bulk": {"lattice": "stress-free", "atoms_in_its_cell": 28, "that_cell's_r²SCAN+rVV10_edges_A": [8.015, 8.035, 4.827], "angles_deg": [90.0, 90.0, 120.0], "gaps_eV": {"r²SCAN+rVV10": 5.15, "PBEsol": 4.47, "LDA": 4.57, "RPBE": 4.58, "TASK": 6.17, "HSE06": 5.92}, "the_polar_phase's_r²SCAN+rVV10_polarisation_across_the_film_uC_per_cm2": 138.1, "its_PBEsol_optical_permittivity": 4.79}, "the_electrodes": {"crystal": "rock-salt TiN", "face": "Ti-ended TiN(111)", "r²SCAN+rVV10_bulk_a_b_c_A": [4.222, 4.222, 4.222], "principal_strains_to_fit_the_film_percent": [1.7, 1.4], "atomic_planes": 7, "atoms_in_its_first_plane": {"Ti": 7}}, "on_switching": {"about": "The downward state is the upward one inverted. Each polarity has its own lowest interfaces, so these include any change in their bonding or registry, which a real electrode may not follow. The effective screening length is ε₀ times the barrier's change over the displacement field's, and is negative where that bonding outweighs the imperfect screening.", "either_electrode": {"electron_barrier_with_the_polarisation_pointing_away_less_towards_it_eV": {"r²SCAN+rVV10": -0.5, "PBEsol": -0.4, "LDA": -0.38, "RPBE": -0.43, "TASK": -0.6, "the_methods_agree_in_sign": "yes", "PBEsol_on_a_finer_k-mesh": -0.4}, "r²SCAN+rVV10_effective_screening_length_A": -0.016}}, "polarised_upwards": {"outcome": "It stays polar, with 102% of the bulk's polarisation across its middle.", "between_the_outermost_cation_planes_A": 17.24, "barriers_at_the_bottom_and_top_eV": {"HSE06's edges on r²SCAN+rVV10's line-up": {"for_electrons": [1.92, 2.42], "for_holes": [3.97, 3.47]}, "r²SCAN+rVV10": {"for_electrons": [1.8, 2.3], "for_holes": [3.32, 2.82]}, "PBEsol": {"for_electrons": [1.53, 1.93], "for_holes": [2.91, 2.51]}, "LDA": {"for_electrons": [1.64, 2.02], "for_holes": [2.9, 2.53]}, "RPBE": {"for_electrons": [1.56, 1.99], "for_holes": [2.99, 2.56]}, "TASK": {"for_electrons": [2.36, 2.96], "for_holes": [3.78, 3.18]}, "PBEsol_on_a_finer_k-mesh": {"for_electrons": [1.53, 1.93], "for_holes": [2.9, 2.5]}}, "upward_field_in_the_film_MV_per_cm": {"r²SCAN+rVV10": 2.9, "PBEsol": 2.3, "LDA": 2.2, "RPBE": 2.5, "TASK": 3.5}, "r²SCAN+rVV10_in_the_middle": {"upward_polarisation_of_its_structure_at_no_field_uC_per_cm2": 140.2, "upward_displacement_field_uC_per_cm2": 141.4, "strain_across_the_film_percent": 0.2}, "r²SCAN+rVV10_cation_planes_from_the_bottom": {"height_A": [0.0, 2.4, 4.81, 7.23, 9.65, 12.07, 14.5, 17.24], "cations'_offset_above_their_layer's_anions_A": [0.65, 0.56, 0.57, 0.57, 0.56, 0.57, 0.56, 0.52], "that_offset_in_the_bulk_A": [0.56, 0.56, 0.56, 0.56, 0.56, 0.56, 0.56, 0.56], "states_at_the_Fermi_level_per_eV_and_cation": [0.017, 0.0015, 0.00014, 2.3e-05, 3.9e-05, 0.00049, 0.0038, 0.031], "cations'_mean_Bader_charge_e": [2.34, 2.36, 2.36, 2.36, 2.36, 2.36, 2.36, 1.49]}, "r²SCAN+rVV10_interfaces": {"bottom": {"outermost_cations_to_the_electrode's_first_plane_A": 2.52, "that_plane's_buckling_A": 0.18, "outermost_non-metals'_heights_beyond_those_cations_A": {"N": [0.37, 0.48, 0.58, 0.58, 0.69, 0.75, 1.08]}, "contacts_from_the_film_to_the_electrode": [{"pair": "N–Ti", "per_nm2": 23.3, "shortest_and_mean_A": [2.12, 2.34]}, {"pair": "Al–Ti", "per_nm2": 21.5, "shortest_and_mean_A": [2.61, 2.92]}], "this_face_has_reacted": "The electrode took 1 of the film's N in each cell, against 7 of its cations in a plane.", "Bader_charge_of_the_electrode's_nearer_half_e_per_nm2": 6.31, "outermost_non-metals'_mean_Bader_charges_e": {"N": -2.29}, "search": "PET-MAD relaxed 192 structures, and DFT tried 3. In J/m² over the chosen one they had 0.00, 0.11, 0.28 in r²SCAN+rVV10, roughly, and 0.00, 0.10, 0.23 on PET-MAD."}, "top": {"outermost_cations_to_the_electrode's_first_plane_A": 2.5, "that_plane's_buckling_A": 0.12, "outermost_non-metals'_heights_beyond_those_cations_A": {"N": [-0.86, -0.84, -0.83, -0.83, -0.75, -0.7, 1.17]}, "contacts_from_the_film_to_the_electrode": [{"pair": "N–Ti", "per_nm2": 5.4, "shortest_and_mean_A": [2.09, 2.14]}, {"pair": "Al–Ti", "per_nm2": 25.1, "shortest_and_mean_A": [2.72, 2.97]}, {"pair": "B–Ti", "per_nm2": 1.8, "shortest_and_mean_A": [2.86, 2.86]}], "the_film_is_reconstructed_here": "Its last bilayer has flipped over, with N outside its cations.", "this_face_has_reacted": "The electrode took 1 of the film's N in each cell, against 7 of its cations in a plane.", "Bader_charge_of_the_electrode's_nearer_half_e_per_nm2": 4.13, "outermost_non-metals'_mean_Bader_charges_e": {"N": -2.37}, "search": "PET-MAD relaxed 192 structures, and DFT tried 4. In J/m² over the chosen one they had 0.00, 0.27, 0.21, 0.36 in r²SCAN+rVV10, roughly, and 0.00, 0.12, 0.15, 0.23 on PET-MAD."}}, "r²SCAN+rVV10_structure": {"formula": "N77B8Al48Ti28", "cell_A": [[8.015, 0.0, 0.0], [-4.021, 6.956, 0.0], [1.687, 2.276, 29.327]], "only_these_atoms_are_printed": "those from 0.7 Å inside the outermost cations' planes to 3.7 Å outside", "atoms_x_y_z_A": "N 2.63 4.16 -3.66; N 0.33 6.14 -3.66; N 7.24 0.17 -3.62; N 4.93 2.14 -3.62; N -0.24 3.15 -3.60; N -2.52 5.18 -3.57; N 2.10 1.20 -3.57; Ti 0.93 4.51 -2.59; Ti 5.57 0.46 -2.56; Ti 3.28 2.57 -2.52; Ti -1.36 6.52 -2.51; Ti 3.73 5.45 -2.51; Ti -1.96 3.46 -2.51; Ti 0.30 1.51 -2.41; N 6.60 1.65 -1.08; N 0.47 6.37 -0.75; N 1.12 3.34 -0.69; N -1.76 4.42 -0.58; N 1.49 0.29 -0.58; N 3.81 2.35 -0.48; N 3.54 5.62 -0.37; Al 1.75 5.09 -0.10; Al -0.63 3.05 -0.09; Al 4.50 4.02 -0.08; Al 5.09 1.10 -0.07; Al 2.12 1.95 0.06; Al -1.21 6.03 0.07; B -3.67 6.68 0.21; N -0.62 2.95 16.54; B 2.57 0.46 17.04; Al 4.02 2.40 17.15; Al 0.68 6.29 17.20; Al -1.71 4.44 17.21; Al 1.14 3.18 17.21; Al 6.66 1.39 17.41; Al 3.25 5.16 17.43; N 3.16 0.52 18.41; Ti 1.52 0.78 19.68; Ti 2.70 6.77 19.68; Ti -0.80 2.82 19.72; Ti -0.31 5.84 19.73; Ti 4.86 4.70 19.76; Ti 4.31 1.73 19.77; Ti 2.05 3.80 19.80; N -0.24 1.15 20.83; N 4.94 0.11 20.83; N 0.33 4.13 20.84; N 2.60 2.11 20.84; N -2.01 6.10 20.84; N 5.49 3.11 20.85; N 3.18 5.11 20.88"}}, "notes_on_the_results": {"doubts": ["In this stack, the bottom face reacted in the search and isn't abrupt, as the electrode took 1 of the film's N in each cell, against 7 of its cations in a plane.", "In this stack, the top face reacted in the search and isn't abrupt, as the electrode took 1 of the film's N in each cell, against 7 of its cations in a plane."]}, "run_times": ["r²SCAN+rVV10 relaxation of the film's bulk crystal in VASP (28 atoms): 6,604 s on 32 vCPUs (AMD EPYC).", "r²SCAN+rVV10, PBEsol, LDA, RPBE, TASK band edges of the film's bulk crystal in VASP (28 atoms): 261 s on 32 vCPUs (Intel Xeon).", "HSE06 band edges of the film's bulk crystal in VASP (28 atoms): 4,354 s on 32 vCPUs (AMD EPYC).", "r²SCAN+rVV10 Berry phases and PBEsol optical permittivity of the film's bulk crystal in VASP (28 atoms): 1,156 s on 32 vCPUs (AMD EPYC).", "r²SCAN+rVV10 relaxation of an electrode's bulk crystal in VASP (8 atoms): 752 s on 16 vCPUs (AMD EPYC).", "search for an interface's structure with the learned potential PET-MAD, 2 runs (105 atoms): 541 to 551 s each on 32 vCPUs (AMD EPYC).", "first relaxation of a capacitor with the learned potential PET-MAD, 7 runs (133 to 161 atoms): 20 to 24 s each on 8 vCPUs (AMD EPYC).", "r²SCAN+rVV10 relaxation of a capacitor in VASP, with steps from PET-MAD, 7 runs (133 to 161 atoms): 1,611 to 2,279 s each on 32 vCPUs (AMD EPYC, Intel Xeon).", "r²SCAN+rVV10 single point of a capacitor in VASP, with Bader charges by critic2 (161 atoms): 1,452 s on 32 vCPUs (AMD EPYC).", "PBEsol, LDA, RPBE single points of a capacitor in VASP (161 atoms): 1,117 s on 32 vCPUs (AMD EPYC).", "PBEsol single point of a capacitor in VASP (161 atoms): 1,146 s on 32 vCPUs (AMD EPYC).", "r²SCAN+rVV10 single point of a capacitor with spin in VASP (161 atoms): 1,954 s on 32 vCPUs (Intel Xeon).", "TASK single point of a capacitor in VASP (161 atoms): 1,133 s on 32 vCPUs (AMD EPYC).", "r²SCAN+rVV10 band edges and Berry phase of a crystal that repeats the film's middle in VASP (28 atoms): 173 s on 32 vCPUs (Intel Xeon)."]}